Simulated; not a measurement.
{"material": "GaP₀.₈₁₂₅Sb₀.₁₈₇₅/MgS₀.₅₆₂₅Se₀.₄₃₇₅ on GaAs(110)", "family": "junctions between semiconductors of different families", "design": {"substrate": "GaAs", "face": "110", "first": "GaP0.8125Sb0.1875", "second": "MgS0.5625Se0.4375"}, "junction": "GaP₀.₈₁₂₅Sb₀.₁₈₇₅/MgS₀.₅₆₂₅Se₀.₄₃₇₅ on GaAs(110)", "substrate": "GaAs", "face": "110", "method": "VASP. Each layer is strained to the substrate's lattice and relaxed in r²SCAN+rVV10. Its band edges are HSE06's, plus the shift that spin–orbit coupling gives the valence edge in r²SCAN. A superlattice of the two, relaxed in r²SCAN, lines them up. An alloy's conduction edge is the centre of its lowest unfolded valley. Its valence edge comes from the centre of its cell's three top levels, split again by the standard three-band formula, with its parents' calculated splitting under this strain and the cell's own strength of spin–orbit coupling.", "check_against_measurements": {"summary": "Against 14 measured junctions between families, the barrier for holes missed by 0.38 eV on average and by up to 0.75. Ten have germanium or its tin alloy as one side, six of them from one laboratory, and all ten steps came out too large in size. Only two join a III–V to a II–VI, and both came out about 0.2 eV too small. The other two, with silicon and copper chloride, came out 0.6 eV too small, and silicon-rich layers were left out of these rules after that was seen. Ten were measured on (001), where the offset depends on the interface's make-up, and all were calculated on (110). Barriers for electrons missed by 0.34 on average, their changes were no better than predicting none, and the gaps weren't scored.", "properties": {"barrier for holes": {"bar": "missed, with values 0.38 eV off on average against a bar of 0.34, though its error in a change is 0.17 where predicting no change has 0.49", "least_change_taken_as_resolved": "0.65 eV"}}, "failed": {"barrier for electrons": "an error in a change of 0.34 eV, against a bar of 0.17 and 0.33 for predicting no change"}}, "limits": "The atoms are at rest and the interfaces abrupt. Each layer is taken as coherent and uniform, whether or not it could be grown so. This method's gaps are mostly too small, by up to about 0.3 eV in cubic III–V compounds, 0.5 in cubic II–VI ones and 0.9 in ZnO, so it can close a narrow gap that is really open. Real interfaces between families mix and dope each other, which is left out. Against the centre of the top levels in cells of 256 atoms, in r²SCAN without spin–orbit coupling, an alloy's valence edge was mostly within 0.04 eV, but up to 0.12 too low in alloys of very unlike anions, whose highest, partly localised level lay up to 0.18 above it. The small cell also mixes the valleys, so the conduction edge can lie 0.3 eV above the cell's lowest level, and is then uncertain by about 0.1.", "definition": "A barrier is the step in energy that a carrier meets in passing from the first layer into the second, as the mean of the superlattice's two interfaces. For electrons it is the second layer's conduction edge less the first's, and for holes the first layer's valence edge less the second's.", "barriers_eV": {"HSE06": {"electrons": 0.249, "holes": 2.096}, "HSE06 with spin–orbit coupling": {"electrons": 0.249, "holes": 2.103}}, "alignment_as_calculated": "of type I, with both carriers in the first layer, though its smaller barrier is near enough to zero for the method's error to change the type", "first_layer": {"material": "GaP0.8125Sb0.1875", "cell": "one special quasirandom structure of 32 atoms", "unstrained_a_by_Vegards_law_A": 5.561, "mean_strain_in_plane_percent": 1.62, "strain_along_growth_axis_percent": -0.77, "mean_tensile_stress_in_plane_GPa": 2.9, "mean_bond_lengths_A": {"Ga–P": 2.395, "Ga–Sb": 2.585}, "band_gap_eV": {"HSE06": 1.598, "HSE06 with spin–orbit coupling": 1.537}, "HSE06_valleys_above_conduction_edge_eV": {"L": [0.0, 0.0, 0.25, 0.25], "Γ": [0.08], "Δ": [0.14, 0.14, 0.1], "X": [0.23, 0.23, 0.1]}, "splitting_of_top_two_valence_bands_from_its_parents_under_this_strain_eV": 0.133, "small_cells_own_highest_level_above_the_valence_edge_eV": 0.09, "structure_before_relaxing": {"cell_A": [[7.992, 0.0, 0.0], [0.0, 11.302, 0.0], [0.0, 0.0, 7.789]], "symbols": ["Ga", "P", "Ga", "P", "Ga", "P", "Ga", "P", "Ga", "P", "Ga", "P", "Ga", "P", "Ga", "Sb", "Ga", "P", "Ga", "P", "Ga", "P", "Ga", "Sb", "Ga", "P", "Ga", "P", "Ga", "P", "Ga", "Sb"], "positions_A": [[0.0, 0.0, 0.974], [0.0, 1.413, 2.921], [1.998, 2.826, 2.921], [1.998, 4.238, 0.974], [0.0, 0.0, 4.868], [0.0, 1.413, 6.815], [1.998, 2.826, 6.815], [1.998, 4.238, 4.868], [0.0, 5.651, 0.974], [0.0, 7.064, 2.921], [1.998, 8.476, 2.921], [1.998, 9.889, 0.974], [0.0, 5.651, 4.868], [0.0, 7.064, 6.815], [1.998, 8.476, 6.815], [1.998, 9.889, 4.868], [3.996, 0.0, 0.974], [3.996, 1.413, 2.921], [5.994, 2.826, 2.921], [5.994, 4.238, 0.974], [3.996, 0.0, 4.868], [3.996, 1.413, 6.815], [5.994, 2.826, 6.815], [5.994, 4.238, 4.868], [3.996, 5.651, 0.974], [3.996, 7.064, 2.921], [5.994, 8.476, 2.921], [5.994, 9.889, 0.974], [3.996, 5.651, 4.868], [3.996, 7.064, 6.815], [5.994, 8.476, 6.815], [5.994, 9.889, 4.868]]}, "structure_after_relaxing": {"cell_A": [[7.992, 0.0, 0.0], [0.0, 11.302, 0.0], [0.0, 0.0, 7.804]], "symbols": ["Ga", "P", "Ga", "P", "Ga", "P", "Ga", "P", "Ga", "P", "Ga", "P", "Ga", "P", "Ga", "Sb", "Ga", "P", "Ga", "P", "Ga", "P", "Ga", "Sb", "Ga", "P", "Ga", "P", "Ga", "P", "Ga", "Sb"], "positions_A": [[0.021, -0.048, 0.976], [0.02, 1.458, 2.853], [1.998, 2.859, 2.892], [1.998, 4.251, 0.976], [0.001, 0.229, 4.878], [0.021, 1.458, 6.902], [1.998, 2.859, 6.863], [1.998, 4.252, 4.878], [0.005, 5.578, 0.976], [0.024, 7.031, 2.861], [1.998, 8.388, 2.776], [1.998, 9.889, 0.975], [0.125, 5.74, 4.878], [0.024, 7.031, 6.894], [1.998, 8.388, 6.979], [1.998, 9.905, 4.877], [3.975, -0.048, 0.976], [3.975, 1.458, 2.853], [5.994, 2.743, 2.776], [5.994, 4.243, 0.975], [3.995, 0.229, 4.878], [3.975, 1.458, 6.902], [5.994, 2.744, 6.979], [5.994, 4.245, 4.877], [3.991, 5.578, 0.976], [3.972, 7.031, 2.861], [5.994, 8.361, 2.804], [5.994, 9.876, 0.976], [3.871, 5.74, 4.878], [3.972, 7.031, 6.894], [5.994, 8.36, 6.951], [5.994, 9.908, 4.878]]}}, "second_layer": {"material": "MgS0.5625Se0.4375", "cell": "one special quasirandom structure of 32 atoms", "unstrained_a_by_Vegards_law_A": 5.773, "mean_strain_in_plane_percent": -2.11, "strain_along_growth_axis_percent": 1.98, "mean_tensile_stress_in_plane_GPa": -1.8, "mean_bond_lengths_A": {"Mg–S": 2.441, "Mg–Se": 2.537}, "band_gap_eV": {"HSE06": 3.943, "HSE06 with spin–orbit coupling": 3.889}, "HSE06_valleys_above_conduction_edge_eV": {"Γ": [0.0], "X": [0.37, 0.37, 0.28], "Δ": [0.56, 0.56, 0.5], "L": [1.77, 1.77, 1.56, 1.56]}, "splitting_of_top_two_valence_bands_from_its_parents_under_this_strain_eV": 0.121, "small_cells_own_highest_level_above_the_valence_edge_eV": 0.06, "structure_before_relaxing": {"cell_A": [[7.992, 0.0, 0.0], [0.0, 11.302, 0.0], [0.0, 0.0, 8.27]], "symbols": ["Mg", "S", "Mg", "S", "Mg", "Se", "Mg", "S", "Mg", "S", "Mg", "S", "Mg", "Se", "Mg", "Se", "Mg", "S", "Mg", "S", "Mg", "S", "Mg", "Se", "Mg", "S", "Mg", "Se", "Mg", "Se", "Mg", "Se"], "positions_A": [[0.0, 0.0, 1.034], [0.0, 1.413, 3.101], [1.998, 2.826, 3.101], [1.998, 4.238, 1.034], [0.0, 0.0, 5.168], [0.0, 1.413, 7.236], [1.998, 2.826, 7.236], [1.998, 4.238, 5.168], [0.0, 5.651, 1.034], [0.0, 7.064, 3.101], [1.998, 8.476, 3.101], [1.998, 9.889, 1.034], [0.0, 5.651, 5.168], [0.0, 7.064, 7.236], [1.998, 8.476, 7.236], [1.998, 9.889, 5.168], [3.996, 0.0, 1.034], [3.996, 1.413, 3.101], [5.994, 2.826, 3.101], [5.994, 4.238, 1.034], [3.996, 0.0, 5.168], [3.996, 1.413, 7.236], [5.994, 2.826, 7.236], [5.994, 4.238, 5.168], [3.996, 5.651, 1.034], [3.996, 7.064, 3.101], [5.994, 8.476, 3.101], [5.994, 9.889, 1.034], [3.996, 5.651, 5.168], [3.996, 7.064, 7.236], [5.994, 8.476, 7.236], [5.994, 9.889, 5.168]]}, "structure_after_relaxing": {"cell_A": [[7.992, 0.0, 0.0], [0.0, 11.302, 0.0], [0.0, 0.0, 8.326]], "symbols": ["Mg", "S", "Mg", "S", "Mg", "Se", "Mg", "S", "Mg", "S", "Mg", "S", "Mg", "Se", "Mg", "Se", "Mg", "S", "Mg", "S", "Mg", "S", "Mg", "Se", "Mg", "S", "Mg", "Se", "Mg", "Se", "Mg", "Se"], "positions_A": [[0.062, 0.031, 1.107], [0.026, 1.432, 3.102], [2.001, 2.855, 3.122], [2.008, 4.196, 1.076], [0.003, 0.093, 5.14], [0.031, 1.431, 7.306], [2.055, 2.961, 7.285], [2.009, 4.201, 5.167], [-0.0, 5.573, 1.105], [0.025, 6.999, 3.1], [2.0, 8.45, 3.055], [2.014, 9.891, 1.074], [0.059, 5.649, 5.143], [0.02, 6.988, 7.309], [1.997, 8.566, 7.352], [2.017, 9.878, 5.171], [3.935, 0.089, 1.043], [3.969, 1.425, 3.1], [5.991, 2.769, 3.061], [5.984, 4.189, 1.076], [3.993, 0.163, 5.202], [3.966, 1.439, 7.307], [5.937, 2.86, 7.352], [5.981, 4.187, 5.172], [3.996, 5.592, 1.104], [3.97, 7.007, 3.092], [5.992, 8.363, 3.12], [5.979, 9.889, 1.082], [3.934, 5.678, 5.131], [3.976, 6.992, 7.306], [5.995, 8.507, 7.286], [5.975, 9.886, 5.162]]}}, "superlattice_before_relaxing": {"cell_A": [[7.992, 0.0, 0.0], [0.0, 11.302, 0.0], [0.0, 0.0, 32.259]], "symbols": ["Ga", "P", "Ga", "P", "Ga", "P", "Ga", "P", "Ga", "P", "Ga", "P", "Ga", "P", "Ga", "Sb", "Ga", "P", "Ga", "P", "Ga", "P", "Ga", "Sb", "Ga", "P", "Ga", "P", "Ga", "P", "Ga", "Sb", "Ga", "P", "Ga", "P", "Ga", "P", "Ga", "P", "Ga", "P", "Ga", "P", "Ga", "P", "Ga", "Sb", "Ga", "P", "Ga", "P", "Ga", "P", "Ga", "Sb", "Ga", "P", "Ga", "P", "Ga", "P", "Ga", "Sb", "Mg", "S", "Mg", "S", "Mg", "Se", "Mg", "S", "Mg", "S", "Mg", "S", "Mg", "Se", "Mg", "Se", "Mg", "S", "Mg", "S", "Mg", "S", "Mg", "Se", "Mg", "S", "Mg", "Se", "Mg", "Se", "Mg", "Se", "Mg", "S", "Mg", "S", "Mg", "Se", "Mg", "S", "Mg", "S", "Mg", "S", "Mg", "Se", "Mg", "Se", "Mg", "S", "Mg", "S", "Mg", "S", "Mg", "Se", "Mg", "S", "Mg", "Se", "Mg", "Se", "Mg", "Se"], "positions_A": [[0.021, 11.254, 0.976], [0.02, 1.458, 2.853], [1.998, 2.859, 2.892], [1.998, 4.251, 0.976], [0.001, 0.229, 4.878], [0.021, 1.458, 6.902], [1.998, 2.859, 6.863], [1.998, 4.252, 4.878], [0.005, 5.578, 0.976], [0.024, 7.031, 2.861], [1.998, 8.388, 2.776], [1.998, 9.889, 0.975], [0.125, 5.74, 4.878], [0.024, 7.031, 6.894], [1.998, 8.388, 6.979], [1.998, 9.905, 4.877], [3.975, 11.254, 0.976], [3.975, 1.458, 2.853], [5.994, 2.743, 2.776], [5.994, 4.243, 0.975], [3.995, 0.229, 4.878], [3.975, 1.458, 6.902], [5.994, 2.744, 6.979], [5.994, 4.245, 4.877], [3.991, 5.578, 0.976], [3.972, 7.031, 2.861], [5.994, 8.361, 2.804], [5.994, 9.876, 0.976], [3.871, 5.74, 4.878], [3.972, 7.031, 6.894], [5.994, 8.36, 6.951], [5.994, 9.908, 4.878], [0.021, 11.254, 8.78], [0.02, 1.458, 10.657], [1.998, 2.859, 10.696], [1.998, 4.251, 8.78], [0.001, 0.229, 12.682], [0.021, 1.458, 14.706], [1.998, 2.859, 14.667], [1.998, 4.252, 12.682], [0.005, 5.578, 8.78], [0.024, 7.031, 10.665], [1.998, 8.388, 10.58], [1.998, 9.889, 8.78], [0.125, 5.74, 12.682], [0.024, 7.031, 14.698], [1.998, 8.388, 14.783], [1.998, 9.905, 12.682], [3.975, 11.254, 8.78], [3.975, 1.458, 10.657], [5.994, 2.743, 10.58], [5.994, 4.243, 8.78], [3.995, 0.229, 12.682], [3.975, 1.458, 14.706], [5.994, 2.744, 14.783], [5.994, 4.245, 12.681], [3.991, 5.578, 8.78], [3.972, 7.031, 10.665], [5.994, 8.361, 10.608], [5.994, 9.876, 8.78], [3.871, 5.74, 12.682], [3.972, 7.031, 14.698], [5.994, 8.36, 14.756], [5.994, 9.908, 12.682], [0.062, 0.031, 16.715], [0.026, 1.432, 18.71], [2.001, 2.855, 18.73], [2.008, 4.196, 16.684], [0.003, 0.093, 20.748], [0.031, 1.431, 22.914], [2.055, 2.961, 22.893], [2.009, 4.201, 20.776], [7.992, 5.573, 16.713], [0.025, 6.999, 18.708], [2.0, 8.45, 18.663], [2.014, 9.891, 16.682], [0.059, 5.649, 20.751], [0.02, 6.988, 22.917], [1.997, 8.566, 22.96], [2.017, 9.878, 20.779], [3.935, 0.089, 16.651], [3.969, 1.425, 18.708], [5.991, 2.769, 18.669], [5.984, 4.189, 16.684], [3.993, 0.163, 20.81], [3.966, 1.439, 22.916], [5.937, 2.86, 22.96], [5.981, 4.187, 20.78], [3.996, 5.592, 16.712], [3.97, 7.007, 18.7], [5.992, 8.363, 18.728], [5.979, 9.889, 16.69], [3.934, 5.678, 20.739], [3.976, 6.992, 22.915], [5.995, 8.507, 22.894], [5.975, 9.886, 20.77], [0.062, 0.031, 25.041], [0.026, 1.432, 27.036], [2.001, 2.855, 27.055], [2.008, 4.196, 25.009], [0.003, 0.093, 29.074], [0.031, 1.431, 31.24], [2.055, 2.961, 31.219], [2.009, 4.201, 29.101], [7.992, 5.573, 25.038], [0.025, 6.999, 27.033], [2.0, 8.45, 26.988], [2.014, 9.891, 25.008], [0.059, 5.649, 29.077], [0.02, 6.988, 31.243], [1.997, 8.566, 31.286], [2.017, 9.878, 29.105], [3.935, 0.089, 24.977], [3.969, 1.425, 27.034], [5.991, 2.769, 26.995], [5.984, 4.189, 25.01], [3.993, 0.163, 29.136], [3.966, 1.439, 31.241], [5.937, 2.86, 31.285], [5.981, 4.187, 29.106], [3.996, 5.592, 25.038], [3.97, 7.007, 27.025], [5.992, 8.363, 27.054], [5.979, 9.889, 25.015], [3.934, 5.678, 29.065], [3.976, 6.992, 31.24], [5.995, 8.507, 31.22], [5.975, 9.886, 29.096]]}, "superlattice_after_relaxing": {"cell_A": [[7.992, 0.0, 0.0], [0.0, 11.302, 0.0], [0.0, 0.0, 32.259]], "symbols": ["Ga", "P", "Ga", "P", "Ga", "P", "Ga", "P", "Ga", "P", "Ga", "P", "Ga", "P", "Ga", "Sb", "Ga", "P", "Ga", "P", "Ga", "P", "Ga", "Sb", "Ga", "P", "Ga", "P", "Ga", "P", "Ga", "Sb", "Ga", "P", "Ga", "P", "Ga", "P", "Ga", "P", "Ga", "P", "Ga", "P", "Ga", "P", "Ga", "Sb", "Ga", "P", "Ga", "P", "Ga", "P", "Ga", "Sb", "Ga", "P", "Ga", "P", "Ga", "P", "Ga", "Sb", "Mg", "S", "Mg", "S", "Mg", "Se", "Mg", "S", "Mg", "S", "Mg", "S", "Mg", "Se", "Mg", "Se", "Mg", "S", "Mg", "S", "Mg", "S", "Mg", "Se", "Mg", "S", "Mg", "Se", "Mg", "Se", "Mg", "Se", "Mg", "S", "Mg", "S", "Mg", "Se", "Mg", "S", "Mg", "S", "Mg", "S", "Mg", "Se", "Mg", "Se", "Mg", "S", "Mg", "S", "Mg", "S", "Mg", "Se", "Mg", "S", "Mg", "Se", "Mg", "Se", "Mg", "Se"], "positions_A": [[0.017, 11.296, 1.141], [0.021, 1.607, 2.889], [1.998, 3.0, 2.921], [2.004, 4.331, 0.989], [-0.001, 0.35, 4.894], [0.021, 1.589, 6.908], [1.998, 2.989, 6.872], [1.998, 4.391, 4.899], [0.003, 5.597, 1.096], [0.024, 7.174, 2.857], [2.001, 8.527, 2.734], [2.003, 10.022, 0.926], [0.124, 5.877, 4.881], [0.024, 7.165, 6.897], [1.998, 8.521, 6.984], [1.996, 10.024, 4.866], [3.978, 11.322, 1.094], [3.975, 1.609, 2.869], [5.995, 2.885, 2.755], [5.986, 4.34, 0.923], [3.998, 0.346, 4.877], [3.976, 1.586, 6.896], [5.994, 2.876, 6.982], [5.995, 4.376, 4.873], [3.992, 5.608, 1.115], [3.972, 7.176, 2.874], [5.991, 8.5, 2.777], [5.989, 10.033, 0.972], [3.873, 5.874, 4.889], [3.972, 7.165, 6.901], [5.994, 8.492, 6.965], [5.996, 10.023, 4.879], [0.022, 11.385, 8.782], [0.019, 1.586, 10.657], [1.998, 2.981, 10.701], [1.999, 4.381, 8.79], [0.001, 0.375, 12.685], [0.041, 1.588, 14.694], [1.999, 2.934, 14.569], [1.999, 4.402, 12.667], [0.005, 5.71, 8.781], [0.022, 7.172, 10.66], [1.998, 8.527, 10.61], [1.999, 10.022, 8.794], [0.131, 5.881, 12.666], [0.035, 7.092, 14.698], [1.998, 8.417, 14.753], [1.998, 10.049, 12.731], [3.975, 11.386, 8.777], [3.977, 1.585, 10.657], [5.994, 2.876, 10.609], [5.993, 4.372, 8.795], [3.996, 0.374, 12.688], [3.956, 1.586, 14.702], [5.994, 2.801, 14.746], [5.994, 4.398, 12.713], [3.991, 5.711, 8.783], [3.974, 7.173, 10.66], [5.994, 8.506, 10.625], [5.994, 10.013, 8.789], [3.866, 5.881, 12.665], [3.961, 7.093, 14.694], [5.994, 8.336, 14.666], [5.994, 10.049, 12.718], [0.08, -0.044, 16.636], [0.027, 1.294, 18.689], [2.001, 2.718, 18.696], [1.997, 4.112, 16.653], [0.008, -0.024, 20.736], [0.026, 1.304, 22.91], [2.054, 2.822, 22.884], [2.007, 4.052, 20.756], [7.994, 5.531, 16.671], [0.021, 6.865, 18.732], [2.001, 8.289, 18.697], [1.999, 9.735, 16.727], [0.065, 5.509, 20.755], [0.022, 6.859, 22.915], [1.996, 8.439, 22.953], [2.015, 9.755, 20.781], [3.916, -0.039, 16.655], [3.968, 1.287, 18.724], [5.99, 2.629, 18.676], [5.995, 4.101, 16.73], [3.986, 0.038, 20.826], [3.969, 1.316, 22.925], [5.937, 2.74, 22.958], [5.984, 4.053, 20.778], [3.994, 5.527, 16.661], [3.976, 6.865, 18.714], [5.992, 8.226, 18.76], [5.994, 9.746, 16.71], [3.93, 5.528, 20.74], [3.973, 6.861, 22.911], [5.995, 8.374, 22.888], [5.976, 9.772, 20.776], [0.066, -0.091, 25.04], [0.027, 1.319, 27.029], [2.005, 2.736, 27.04], [2.007, 4.073, 24.996], [0.002, -0.029, 29.058], [0.011, 1.3, 31.26], [2.063, 2.829, 31.228], [2.008, 4.063, 29.096], [7.995, 5.456, 25.04], [0.025, 6.874, 27.035], [2.004, 8.311, 26.937], [2.012, 9.77, 24.984], [0.061, 5.519, 29.076], [0.003, 6.922, 31.234], [1.996, 8.504, 31.213], [2.013, 9.762, 29.017], [3.927, -0.034, 24.982], [3.969, 1.304, 27.034], [5.987, 2.649, 26.95], [5.985, 4.08, 24.99], [3.991, 0.031, 29.133], [3.981, 1.286, 31.275], [5.925, 2.773, 31.244], [5.984, 4.061, 29.051], [3.993, 5.472, 25.045], [3.972, 6.877, 27.035], [5.99, 8.24, 27.03], [5.978, 9.77, 25.0], [3.934, 5.54, 29.074], [3.992, 6.926, 31.245], [5.995, 8.506, 31.248], [5.976, 9.769, 29.055]]}, "run_times": ["r²SCAN+rVV10 relaxation of a strained layer in VASP, 2 runs (32 atoms): 1,829 to 3,548 s each on 16 vCPUs (AMD EPYC).", "r²SCAN and HSE06 levels of a strained layer in VASP, 2 runs (32 atoms): 1,010 to 2,557 s each on 16 vCPUs (AMD EPYC).", "r²SCAN levels of a strained layer, without and with spin–orbit coupling, in VASP, 2 runs (32 atoms): 526 to 570 s each on 16 vCPUs (AMD EPYC, Intel Xeon).", "r²SCAN relaxation of the superlattice in VASP (128 atoms): 1,718 s on 60 vCPUs (Intel Xeon)."]}